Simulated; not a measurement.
{"series": "V adatoms on faces of Ag", "what_changes": "the face", "about": "These values are gathered from the members' own records, and the series may have further members that aren't given here. A pair of members is compared in the methods that have both. The methods disagree on it if two put it in opposite orders, each by more than any stated margin, and it's otherwise too close to tell if one is within that margin. Signs are counted likewise. A percentage is null where the mean size is within the margin. Agreement between methods doesn't show that they're right.", "quantities": [{"quantity": "barrier for hopping, in the easiest direction, in eV", "methods_and_checks": ["Plane-wave PAW in the DFT code. Sites and paths were searched on a learned potential that was corrected to each member's first method, and were converged in every semilocal one, while any hybrid's values are single points. A barrier for hopping is the highest saddle on the lowest route that was found from the adatom's lowest site to a copy of it, less that site's energy. On flat faces, mostly of metals, r²SCAN+rVV10's barriers have a median error of 26% against 87 measurements, which misses our mark of 20%."], "members": [{"member": "Ag(100)", "r²SCAN+rVV10": 0.516, "PBEsol": 0.657, "RPBE": 0.559}, {"member": "Ag(110)", "r²SCAN+rVV10": 0.206, "PBEsol": 0.246, "RPBE": 0.208}, {"member": "Ag(111)", "r²SCAN+rVV10": 0.038, "PBEsol": 0.036, "RPBE": 0.025}], "agreement": {"margin": 0.02, "all methods": {"on_each_member's_sign": {"agree": 3, "disagree": 0}, "on_each_pair's_order": {"agree": 3, "disagree": 0}}, "PBEsol against r²SCAN+rVV10": {"on_each_member's_sign": {"agree": 3, "disagree": 0}, "on_each_pair's_order": {"agree": 3, "disagree": 0}, "mean_difference": 0.0597, "mean_absolute_difference_as_percent_of_the_mean_size": 24.1, "mean_absolute_difference_in_changes_between_members_as_percent_of_their_mean_size": 29.9}, "RPBE against r²SCAN+rVV10": {"on_each_member's_sign": {"agree": 3, "disagree": 0}, "on_each_pair's_order": {"agree": 3, "disagree": 0}, "mean_difference": 0.0107, "mean_absolute_difference_as_percent_of_the_mean_size": 7.6, "mean_absolute_difference_in_changes_between_members_as_percent_of_their_mean_size": 11.7}}}, {"quantity": "barrier for exchange with a surface atom, in eV", "methods_and_checks": ["Plane-wave PAW in the DFT code. Sites and paths were searched on a learned potential that was corrected to each member's first method, and were converged in every semilocal one, while any hybrid's values are single points. In an exchange the adatom takes a surface atom's place, and that atom becomes the adatom. On flat faces, mostly of metals, r²SCAN+rVV10's barriers have a median error of 26% against 87 measurements, which misses our mark of 20%."], "members": [{"member": "Ag(100)", "r²SCAN+rVV10": 0.586, "PBEsol": 0.606, "RPBE": 0.378}, {"member": "Ag(110)", "r²SCAN+rVV10": 0.172, "PBEsol": 0.234, "RPBE": 0.131}], "agreement": {"margin": 0.02, "all methods": {"on_each_member's_sign": {"agree": 2, "disagree": 0}, "on_each_pair's_order": {"agree": 1, "disagree": 0}}, "PBEsol against r²SCAN+rVV10": {"on_each_member's_sign": {"agree": 2, "disagree": 0}, "on_each_pair's_order": {"agree": 1, "disagree": 0}, "mean_difference": 0.041, "mean_absolute_difference_as_percent_of_the_mean_size": 10.8, "mean_absolute_difference_in_changes_between_members_as_percent_of_their_mean_size": 10.1}, "RPBE against r²SCAN+rVV10": {"on_each_member's_sign": {"agree": 2, "disagree": 0}, "on_each_pair's_order": {"agree": 1, "disagree": 0}, "mean_difference": -0.124, "mean_absolute_difference_as_percent_of_the_mean_size": 32.8, "mean_absolute_difference_in_changes_between_members_as_percent_of_their_mean_size": 40.3}}}, {"quantity": "adsorption energy, in eV", "methods_and_checks": ["Plane-wave PAW in the DFT code. Sites and paths were searched on a learned potential that was corrected to each member's first method, and were converged in every semilocal one, while any hybrid's values are single points. An adsorption energy is from the clean slab and the free atom, and is negative where the atom binds. Against 26 measured adsorption energies of metal atoms, nearly all on metals, r²SCAN+rVV10's median error is 26% (0.53 eV; always guessing the measured median gives 15%), and it binds too strongly in 21. That misses our mark of 10%."], "members": [{"member": "Ag(100)", "r²SCAN+rVV10": -2.508, "PBEsol": -2.989, "RPBE": -2.175}, {"member": "Ag(110)", "r²SCAN+rVV10": -2.894, "PBEsol": -3.402, "RPBE": -2.481}, {"member": "Ag(111)", "r²SCAN+rVV10": -2.309, "PBEsol": -2.696, "RPBE": -1.901}], "agreement": {"margin": 0.02, "all methods": {"on_each_member's_sign": {"agree": 3, "disagree": 0}, "on_each_pair's_order": {"agree": 3, "disagree": 0}}, "PBEsol against r²SCAN+rVV10": {"on_each_member's_sign": {"agree": 3, "disagree": 0}, "on_each_pair's_order": {"agree": 3, "disagree": 0}, "mean_difference": -0.459, "mean_absolute_difference_as_percent_of_the_mean_size": 17.8, "mean_absolute_difference_in_changes_between_members_as_percent_of_their_mean_size": 20.7}, "RPBE against r²SCAN+rVV10": {"on_each_member's_sign": {"agree": 3, "disagree": 0}, "on_each_pair's_order": {"agree": 3, "disagree": 0}, "mean_difference": 0.385, "mean_absolute_difference_as_percent_of_the_mean_size": 15.0, "mean_absolute_difference_in_changes_between_members_as_percent_of_their_mean_size": 13.7}}}]}